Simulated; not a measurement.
{"formula": "Ca4Zr3TaN8", "space_group": "R-3m", "property": "plasma frequency and Fermi velocity", "method": {"name": "r²SCAN", "program": "The DFT code and BoltzTraP2 26.3.1", "known_error": "In our tests on 28 metals, its plasma frequencies missed the measured ones by 13% in the median and were mostly too high, most of all in the magnets Fe and FeSn, at 1.7 and 2.6 times the measured."}, "notes": ["BoltzTraP2 interpolated the bands from 111 irreducible k-points. The sums over the Fermi surface are at 300 K, without spin–orbit coupling. The plasma frequency is Drude's, unscreened. All electrons are taken to have one mean free path λ, which isn't calculated. Correlations that make electrons heavier are left out."], "values": {"plasma_frequency_eV": 3.38, "rms_fermi_velocity_1e5_m_per_s": 6.49, "resistivity_times_mean_free_path_1e-16_ohm_m2": 28.2, "lowest_plasma_frequency_eV": 3.32, "highest_plasma_frequency_eV": 3.42, "resistivity_times_mean_free_path_along_best_axis_1e-16_ohm_m2": 27.9, "resistivity_times_mean_free_path_along_worst_axis_1e-16_ohm_m2": 28.8}, "structure": {"cell": {"a": 6.541, "c": 16.719}, "sites": [["Ca", "3a", 0, 0, 0], ["Ca", "9e", 0.5, 0, 0], ["Zr", "9d", 0.5, 0, 0.5], ["Ta", "3b", 0, 0, 0.5], ["N", "6c", 0, 0, 0.2383], ["N", "18h", 0.1609, 0.8391, 0.5709]], "relaxed_in": "r²SCAN", "starting_structure": "a calculated one from the Alexandria database"}, "ground_state": {"method": "r²SCAN", "program": "dft", "energy_above_hull_meV_per_atom": 0, "magnetic_order": "none"}, "notes_on_the_results": {"notes": ["The plasma frequency is 3.42 eV in the ab plane and 3.32 along c, with a root mean square of 3.38. On their own k-mesh, these sums have 0.13 states per eV and atom at the Fermi level.", "The resistivity times λ is 27.9 × 10⁻¹⁶ Ω m² in the ab plane and 28.8 along c, with a harmonic mean of 28.2.", "The remaining notes are on the crystal's structure and ground state.", "The ground state's Fermi level lies about 0.9 eV above a gap of about 0.7 eV, with 1 electron between them for every 16 atoms."]}, "run_times": {"this_property": ["r²SCAN single point with band energies, 3 runs (16 atoms, 6×6×6 k-mesh): from 9 s (bands at 44 k-points) to 22 s (bands at 320 k-points) on 16 vCPUs (AMD EPYC), summing to 44 s.", "BoltzTraP2, band interpolation and Boltzmann transport, 2 runs (16 atoms, 3 bands): 4 s (44 irreducible k-points) and 4 s (111 irreducible k-points) on 4 vCPUs (AMD EPYC).", "Together these used 12 vCPU-minutes."]}}